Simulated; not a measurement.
{"formula": "B3N3H12", "space_group": "Pbcm", "property": "effective masses", "method": {"name": "r²SCAN+rVV10 without spin–orbit coupling or phonons, as the bare bands' conductivity masses, averaged over each edge's carriers at 300 K", "program": "The DFT code and BoltzTraP2 26.3.1", "known_error": "We have no test on crystals of molecules, whose masses depend strongly on the functional, and whose real carriers often hop as small polarons."}, "notes": ["A carrier's mass is the harmonic mean over directions.", "The distance to the next band is the least at one k-point, among the states within 0.1 eV of the edge.", "The remaining notes are on the crystal's structure and ground state.", "In a crystal of molecules, the gap in r²SCAN+rVV10 was typically 35 to 45% narrower than by G₀W₀ in our tests."], "structure": {"cell": {"a": 4.283, "b": 12, "c": 10.979}, "sites": [["N", "4d", 0.2443, 0.1322, 0.25], ["N", "8e", 0.245, 0.5506, 0.6346], ["H", "4d", 0.007, 0.1407, 0.25], ["H", "4d", 0.243, 0.7898, 0.25], ["H", "4d", 0.3261, 0.2121, 0.25], ["H", "4d", 0.3595, 0.3794, 0.25], ["H", "8e", 0.0076, 0.5548, 0.627], ["H", "8e", 0.2443, 0.1215, 0.0409], ["H", "8e", 0.3259, 0.5899, 0.5585], ["H", "8e", 0.36, 0.576, 0.1268], ["B", "4d", 0.3559, 0.8828, 0.25], ["B", "8e", 0.3556, 0.0745, 0.1293]], "relaxed_in": "r²SCAN+rVV10", "starting_structure": "a measured one from the Crystallography Open Database"}, "values": {"electron_mass_mₑ": 1.5, "electron_masses_by_direction_mₑ": {"along b": 0.76, "along c": 2.6, "along a": 3.0}, "electron_density_of_states_mass_mₑ": 2.4, "effective_density_of_conduction_states_at_300_K_per_cm3": 9.3e+19, "conduction_bottom_at": "Γ", "distance_to_the_next_conduction_band_eV": 0.12, "hole_mass_mₑ": 2.7, "hole_masses_by_direction_mₑ": {"along a": 2.1, "along c": 2.4, "along b": 4.6}, "hole_density_of_states_mass_mₑ": 2.7, "effective_density_of_valence_states_at_300_K_per_cm3": 1.1e+20, "valence_top_at": "Γ", "distance_to_the_next_valence_band_eV": 0.0}, "ground_state": {"method": "r²SCAN+rVV10", "program": "dft", "energy_above_hull_meV_per_atom": 53, "magnetic_order": "none"}, "notes_on_the_results": {"notes": ["The remaining notes are on the crystal's structure and ground state.", "Its volume ends 6% smaller than in the measured structure from which it began. The calculation leaves out thermal and zero-point expansion."]}, "run_times": {"this_property": ["r²SCAN+rVV10 single point with band energies, 7 runs (72 atoms, 20 k-points): from 9 s (bands at 1 k-point) to 39 s (bands at 320 k-points) on 16 vCPUs (AMD EPYC), summing to 3.0 min.", "BoltzTraP2, band interpolation and Boltzmann transport (72 atoms, 12 bands, 460 irreducible k-points): 10 s on 4 vCPUs (AMD EPYC).", "Together these used 49 vCPU-minutes."]}}